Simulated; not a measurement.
{"formula": "Y2CoSn4", "space_group": "Amm2", "property": "magnetic ground state among collinear orders", "method": {"name": "r²SCAN", "program": "dft", "known_error": "On metals of V to Ni other than oxides and halides in our tests, it told rightly whether a magnet has a net moment or is an antiferromagnet in 82 of 96, made strong magnets' net moments 14% too large on average, and gave moments to 13 of 22 that have no magnetic order. Its competing phases and elements may have used any of our builds. Put on one zero, their energies agreed within 0.13 meV per atom in nine of ten, but about one magnetic run in fifty ended in another state."}, "notes": ["The moments are spins alone, and a site's is that within a sphere whose radius is about 0.4 of its atom's shortest bond.", "The values with spin–orbit coupling rest on a further run, with no atom moved and the spins started along c. All the others leave it out.", "r²SCAN puts the magnetic metals Cr, Fe and Co too low in energy beside many of their compounds, so one that has been made can seem unstable, most of all where that element is among its competing phases.", "Plain r²SCAN's moments in the antiferromagnetic metals that we tested were about right where the measured ones are large, but 1 to 2 μB too high where those are about 2 μB or less. Plain r²SCAN also gives moments, small or large, to many metals that have no magnetic order."], "caution": "Some of these results are doubtful; see the notes after them.", "values": {"magnetic_order": "antiferromagnetic", "kind_of_order_is_decided_in_this_method": false, "net_moment_μB_per_formula_unit": 0.0, "site_moments_μB": {"Co": [0.4, -0.4]}, "with_spin_orbit": {"sizes_of_spin_moments_μB": {"Co": 0.45}}, "without_it_on_the_same_k_points": {"sizes_of_spin_moments_μB": {"Co": 0.46}}, "list_of_orders": [{"order": "spins opposed in none of the Co–Co pairs at 4.43 Å and all at 4.45 Å", "energy_meV_per_magnetic_atom": -0.1}, {"order": "no moments", "energy_meV_per_magnetic_atom": 0}]}, "structure": {"cell": {"a": 4.43, "b": 4.448, "c": 16.845}, "sites": [["Y", "2a", 0, 0, 0], ["Y", "2b", 0.5, 0, 0.2093], ["Co", "2a", 0, 0, 0.7963], ["Sn", "2a", 0, 0, 0.3622], ["Sn", "2a", 0, 0, 0.6519], ["Sn", "2b", 0.5, 0, 0.5368], ["Sn", "2b", 0.5, 0, 0.8614]], "relaxed_in": "r²SCAN", "starting_structure": "a guess, made by putting other elements into another crystal's structure, and relaxing or resizing it with learned potentials"}, "ground_state": {"method": "r²SCAN", "program": "dft", "energy_above_hull_meV_per_atom": 50}, "notes_on_the_results": {"notes": ["By their coarse meshes of k-points, the list's energies can be several meV off.", "The magnetic order is undecided, since the lowest states are too close to rank with confidence. The values are for one of them. Spins are opposed in all of the Co–Co pairs at 4.43 Å and in none at 4.45 Å. The spins form alternating (100) layers, 4.4 Å apart. Only some starts reach its moments, and DFT often gives such a metal moments that the real one lacks, so this one's may not be real.", "This is the lowest state found from nine collinear starts. The list's distances and energies, per Co, are from rougher runs with fewer k-points, on the structure relaxed from parallel spins. The order that ends lowest has all at 4.43 Å and none at 4.45 Å opposed. With the full k-points, and relaxed only where that promised a gain, this state lies 1.3 meV per Co below the state without moments. Relaxing this order promised next to no gain, so its structure is the one to which the parallel start relaxed."]}}